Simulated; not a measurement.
{"formula": "CaLaMnNbO6", "space_group": "Pc", "property": "band gap", "method": {"name": "HSE06, without phonons or spin–orbit coupling", "program": "dft", "known_error": "In our tests on 44 magnetic insulators of 3d metals, HSE06 missed the measured gap, mostly an edge of absorption, by 0.7 eV on average, and was usually too wide."}, "notes": ["Whether the gap is direct is judged in the zone of the magnetic cell, which is twice as large as the crystal's primitive cell and folds its bands.", "Excitations within a partly filled d shell can absorb light far below this gap.", "The remaining notes are on the crystal's structure and ground state.", "r²SCAN+U can choose the wrong magnetic order, or give one to a crystal that really has none."], "values": {"band_gap_eV": 3.41, "gap_type": "indirect, but nearly direct", "least_direct_gap_eV": 3.43, "sizes_of_the_largest_moments_within_atomic_spheres_μB": {"Mn": 4.21}}, "structure": {"cell": {"a": 5.579, "b": 5.761, "c": 9.724, "beta": 124.86}, "sites": [["Ca", "2a", 0, 0.1952, 0], ["La", "2a", 0.4706, 0.2987, 0.4962], ["Mn", "2a", 0.2329, 0.2492, 0.7487], ["Nb", "2a", 0.7317, 0.2468, 0.2466], ["O", "2a", 0.0685, 0.0539, 0.2978], ["O", "2a", 0.3947, 0.4363, 0.1996], ["O", "2a", 0.4872, 0.0363, 0.693], ["O", "2a", 0.5999, 0.2833, 0.0102], ["O", "2a", 0.8762, 0.21, 0.4873], ["O", "2a", 0.9758, 0.4663, 0.8058]], "relaxed_in": "r²SCAN+U (U = 1.7 eV on Mn)", "starting_structure": "a calculated one from the Materials Project"}, "ground_state": {"method": "r²SCAN+U", "program": "dft", "energy_above_hull_meV_per_atom": 0, "band_gap_eV": 2.43, "magnetic_order": "antiferromagnetic"}, "run_times": {"this_property": ["HSE06 single point with band energies (40 atoms, 16 k-points, bands at 2 k-points, spin-polarised): 2.2 min on 32 vCPUs (AMD EPYC)."]}}